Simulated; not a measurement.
{"formula": "DyVO4", "space_group": "I4_1/amd", "property": "relaxed structure and ground state", "method": {"name": "r²SCAN", "program": "VASP 6.6.1", "in_general": "The crystal is relaxed with density functional theory in VASP, a plane-wave PAW code, using r²SCAN, a meta-GGA functional, with spin. DFT starts from a learned potential's guess (PET-MAD or PET-OMat) where that lies near the starting structure, and from the starting structure too where the guess goes far. A few collinear magnetic orders are tried wherever a moment survives, and the relaxation keeps the starting symmetry unless such an order lowers it. All this is at 0 K, for perfectly ordered crystals, without zero-point energy, spin–orbit coupling, a Hubbard U or long-range dispersion forces. VASP gives the energies, forces and stresses, and our own optimiser moves the atoms and the cell, with the stress corrected for the finite cutoff.", "caveats": ["Holding 4f in the core leaves false steps in formation energy. Beyond La's own error against measurement, our sesquioxides in plain r²SCAN are bound too weakly by 0.4 eV for each Pr, 0.2 for Nd and 0.1 for Sm, Gd or Lu, and too strongly by 0.1 for Tb to Er and 0.25 for Tm.", "The steps are smaller in halides and alloys. The energy above competing phases mostly cancels these steps. A frozen 4f shell overstates the lanthanides' contraction. In our r²SCAN tests against measured cells, insulators' volumes were typically 2% too large with Pr or Nd and 1 to 2% too small with Dy to Tm, against 0.5% too large with Y, La or Lu.", "Our PAW files hold the 4f electrons of Dy in the core, as those of a trivalent ion, so its 4f moments and levels are left out unless a method treats that shell by name."]}, "notes": ["Dy is calculated as trivalent, with its 4f electrons held in the core, so their moment and levels are left out.", "Holding 4f in the core leaves false steps in formation energy. Beyond La's own error against measurement, our sesquioxides in plain r²SCAN are bound too weakly by 0.4 eV for each Pr, 0.2 for Nd and 0.1 for Sm, Gd or Lu, and too strongly by 0.1 for Tb to Er and 0.25 for Tm. The steps are smaller in halides and alloys. The energy above competing phases mostly cancels these steps. A frozen 4f shell overstates the lanthanides' contraction. In our r²SCAN tests against measured cells, insulators' volumes were typically 2% too large with Pr or Nd and 1 to 2% too small with Dy to Tm, against 0.5% too large with Y, La or Lu."], "values": {"volume_Å3_per_atom": 13.27, "density_g_per_cm3": 5.79, "band_gap_eV": 3.33, "least_direct_gap_eV": 3.33, "magnetic_order_without_4f_moments": "none"}, "structure": {"origin_choice": 2, "cell": {"a": 7.123, "c": 6.276}, "sites": [["Dy", "4a", 0, 0.75, 0.125], ["V", "4b", 0, 0.25, 0.375], ["O", "16h", 0, 0.0658, 0.2011]], "relaxed_in": "r²SCAN", "starting_structure": "a measured one from the Crystallography Open Database", "before_relaxation": {"space_group": "I4_1/amd", "origin_choice": 2, "cell": {"a": 7.143, "c": 6.313}, "sites": [["Dy", "4a", 0, 0.75, 0.125], ["V", "4b", 0, 0.25, 0.375], ["O", "16h", 0, 0.065, 0.199]]}}, "measured": ["Measured at an unlisted temperature: a = 7.143 Å and c = 6.313 Å (Fuess and Kallel, Journal of Solid State Chemistry 5, 11, 1972; COD 1526060). The relaxed volume is 1.1% smaller. In the measured cell, the relaxed fractional coordinates put every atom within 0.02 Å of its measured place."], "notes_on_the_results": {"notes": ["Relaxed DyVO₄: space group I4_1/amd, 12 atoms in the primitive cell, 13.27 Å³ per atom, 5.79 g/cm³", "Neighbours: Dy has 8 O (4 at 2.30 and 4 at 2.43 Å) [distorted DyO₈ triangular dodecahedron]. V has 4 O at 1.71 Å [VO₄ tetrahedron, angles 100 to 114°]. O has 1 V at 1.71 Å and 2 Dy at 2.30 and 2.43 Å. The shortest Dy–V distance is 3.14 Å, Dy–Dy 3.89 Å and V–V 3.89 Å.", "Formation energy: −3.318 eV per atom, from hcp Dy (space group P6_3/mmc), bcc V (space group Im-3m) and O₂ molecules.", "Magnetism: no moments survive from a start with parallel spins. Dy's 4f moment is left out, since its 4f electrons are held in the core.", "Band gap (r²SCAN): 3.33 eV, direct, at Γ."]}, "run_times": {"this_calculation": ["VASP, r²SCAN single point, 2 runs (12 atoms): 2.8 min (3×3×3 k-mesh, spin-polarised, light settings) and 2.8 min (5×5×5 k-mesh) on 4 vCPUs (AMD EPYC).", "The learned potential PET-OMat, finite-difference Hessian to precondition DFT's relaxation (12 atoms): 15 s on 4 vCPUs (AMD EPYC).", "VASP, r²SCAN relaxation (12 atoms, 3×3×3 k-mesh, 2 steps): 3.0 min on 4 vCPUs (AMD EPYC).", "VASP, r²SCAN single point with band energies (12 atoms, 4×4×4 k-mesh, bands at 79 k-points): 8.3 min on 4 vCPUs (AMD EPYC).", "Together these used 68 vCPU-minutes."]}}